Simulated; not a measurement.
{"formula": "V5Cr", "space_group": "Cmmm", "property": "phonon-limited electrical resistivity", "method": {"name": "An attempt at harmonic phonons and their coupling to each spin's electrons by linear response in PBEsol, without spin–orbit coupling", "program": "dft", "known_error": "It leaves out magnons and disorder of the spins, and in our tests it gave 0.24 to 0.79 times the measured resistivities of seven magnets that are ordered at 300 K, and Fe's current a polarisation of 21%, against 77% measured in a film (arXiv:2412.20531)."}, "notes": ["It's in PBEsol since we don't run r²SCAN's linear response on magnets.", "The remaining notes are on the crystal's structure and ground state.", "r²SCAN puts the magnetic metals Cr, Fe and Co too low in energy beside many of their compounds, so one that has been made can seem unstable, most of all where that element is among its competing phases.", "r²SCAN can give a metal moments that are too large, or that the real one lacks, and can choose the wrong order."], "structure": {"cell": {"a": 4.146, "b": 12.751, "c": 2.958}, "sites": [["V", "2a", 0, 0, 0], ["V", "4i", 0, 0.3379, 0], ["V", "4j", 0, 0.1696, 0.5], ["Cr", "2c", 0.5, 0, 0.5]], "relaxed_in": "r²SCAN", "starting_structure": "a calculated one from the Alexandria database"}, "values": {"resistivity_300K_microohm_cm": null}, "ground_state": {"method": "r²SCAN", "program": "dft", "energy_above_hull_meV_per_atom": 16, "magnetic_order": "ferrimagnetic"}, "notes_on_the_results": {"notes": ["No value is given. PBEsol loses its moments, so the response would be of another state than the ground state's. Either state may be the real one."]}, "run_times": {"this_property": ["PBEsol single point (6 atoms, 120 k-points, spin-polarised): 9 s on 4 vCPUs (Intel Xeon Platinum 8488C).", "PBEsol relaxation (6 atoms, 486 k-points, 8 steps): 18 s on 4 vCPUs (Intel Xeon).", "PBEsol single point, 2 runs (6 atoms, 1,188 k-points): 9 s and 20 s (spin-polarised) on 4 vCPUs (Intel Xeon).", "Together these used 3.7 vCPU-minutes."]}}